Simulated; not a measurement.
{"formula": "CaYGa", "space_group": "Pnma", "property": "relaxed structure and formation energy", "method": {"name": "r²SCAN", "program": "dft", "known_error": "On alloys and other crystals with few anions or none in our tests, it missed measured formation enthalpies by 0.05 eV per atom and volumes by 1.5% on average. Its competing phases and elements may have used any of our builds. Put on one zero, their energies agreed within 0.13 meV per atom in nine of ten, but about one magnetic run in fifty ended in another state."}, "notes": ["The hull is built from a list of measured and predicted phases of these elements, in the same method. Most of those were relaxed by a learned potential and then loosely by DFT, which in a few left the potential's cell as it was.", "In our tests the cohesive energies of 22 transition metals missed by 0.4 eV per atom on average, and a compound carries its elements' errors in proportion.", "The formation energy is relative to fcc Ca, hcp Y (ferromagnetic in r²SCAN, unlike the real metal; the moments lower that metal by about 40 meV per Y atom) and α-Ga."], "caution": "Some of these results are doubtful; see the notes after them.", "values": {"formation_energy_eV_per_atom": -0.488, "energy_above_hull_meV_per_atom": 21, "cohesive_energy_eV_per_atom": 3.5, "band_gap_eV": 0.0, "states_at_fermi_level_per_eV_per_atom": 0.08, "unenhanced_sommerfeld_coefficient_mJ_per_K2_per_mol_of_atoms": 0.19, "density_g_per_cm3": 4.08, "volume_Å3_per_atom": 26.99, "magnetic_order": "none", "dimensions_of_bonding": 3, "is_polar": false, "nearest_neighbours_Å": {"Y–Ga": 2.97, "Ca–Ga": 3.15}, "neighbours": {"Ca": "5 Ga (1 at 3.15, 2 at 3.37 and 2 at 3.53 Å), 6 Y (3 at 3.47, 2 at 3.52 and 1 at 3.59 Å) and 2 Ca at 3.70 Å", "Y": "4 Ga (1 at 2.97, 2 at 2.99 and 1 at 3.01 Å) and 6 Ca (3 at 3.47, 2 at 3.52 and 1 at 3.59 Å)", "Ga": "4 Y (1 at 2.97, 2 at 2.99 and 1 at 3.01 Å) and 5 Ca (1 at 3.15, 2 at 3.37 and 2 at 3.53 Å)"}, "shortest_distances_of_other_pairs_Å": {"Y–Y": 3.93}, "lowest_mixture_of_other_formulas": [{"formula": "YGa", "space_group": "Cmcm", "share_of_atoms": 0.667, "formation_energy_eV_per_atom": -0.764, "structure_is_from": "the Materials Project"}, {"formula": "Ca", "share_of_atoms": 0.333}], "energy_above_that_mixture_meV_per_atom": 21}, "structure": {"cell": {"a": 7.204, "b": 5.074, "c": 8.86}, "sites": [["Ca", "4c", 0.0121, 0.25, 0.2017], ["Y", "4c", 0.1816, 0.25, 0.5825], ["Ga", "4c", 0.2634, 0.25, 0.9105]], "relaxed_in": "r²SCAN", "before_relaxation": {"source": "a calculated one from the Alexandria database", "space_group": "Pnma", "cell": {"a": 6.972, "b": 5.137, "c": 9.013}, "sites": [["Ca", "4c", 0.0108, 0.25, 0.2089], ["Y", "4c", 0.1904, 0.25, 0.5811], ["Ga", "4c", 0.2528, 0.25, 0.9103]]}}, "notes_on_the_results": {"notes": ["DFT reaches this structure both by itself and after a learned potential has taken the relaxation's first steps. No distortion of lower symmetry was looked for, except any that an order of spins or orbitals brings, so the crystal may be unstable against one.", "The states at the Fermi level are averaged over about 0.1 eV. Its bands overlap so little that this average may be what gives it most of them, so they and the Sommerfeld coefficient are only rough.", "Learned potentials relaxed some other structures of this formula and put them higher, and DFT didn't calculate them, so one may still be lower.", "No lower state came from starting with parallel spins.", "It has no gap, as the valence and conduction bands overlap, by at least 0.17 eV.", "Its bands, in r²SCAN, touch or overlap only slightly, and that functional can close a real gap."]}, "run_times": {"relaxation_and_ground_state": ["The learned potential PET-MAD, first guess at the structure, which DFT may not use (12 atoms): 20 s on 4 vCPUs (AMD EPYC).", "r²SCAN single point, 7 runs (12 atoms): from 13 s (108 k-points, light settings) to 29 s (192 k-points) on 4 vCPUs (AMD EPYC), summing to 2.7 min.", "r²SCAN single point (12 atoms, 280 k-points): 9 s on 16 vCPUs (AMD EPYC).", "r²SCAN relaxation, 2 runs (12 atoms, 60 k-points): 7 s (3 steps) and 14 s (7 steps) on 16 vCPUs (AMD EPYC).", "r²SCAN relaxation (12 atoms, 36 k-points, 4 steps): 17 s on 4 vCPUs (AMD EPYC).", "r²SCAN single point with band energies, 2 runs (12 atoms, 144 k-points): 13 s (bands at 156 k-points) and 23 s (bands at 381 k-points) on 16 vCPUs (AMD EPYC).", "r²SCAN single point with band energies, 2 runs (12 atoms, 144 k-points): 21 s (bands at 15 k-points) and 31 s (bands at 25 k-points) on 4 vCPUs (AMD EPYC).", "Together these used 34 vCPU-minutes."]}}